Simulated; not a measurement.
{"material": "amorphous Si₄₆Se₅₄", "family": "selector and phase-change alloys", "design": {"base": "Se", "second": "Si", "second_percent": 46, "third": null, "third_percent": 0, "fourth": null, "fourth_percent": 0}, "nominal_atomic_percent": {"Se": 54.0, "Si": 46.0}, "method": "One cell of this glass, which learned potentials quenched from the melt and DFT then relaxed. One cell's values scatter about the glass's. The melts were cooled under a load, which was chosen to bring six trial glasses near their measured densities. So fast a quench leaves more disorder than a real glass has, and the composition may really crystallise or unmix. VASP then calculated the cells in r²SCAN+rVV10 at one k-point, without spin. A cell counts as relaxed if no force is over 0.15 eV/Å. A learned potential proposes how the ions follow a strain or a field, and directions in which it slides are pinned. That can leave one cell's modulus a fifth too high. The moduli are Voigt's averages, an upper bound. Neighbours are counted within 0.4 Å of the sum of their covalent radii but not across four-membered rings, and their means are over the atoms. The mean bond length averages each kind of bond's median. The formation energy is from the elements' crystals and molecules, whose runs had their own cutoff and k-meshes, with no correction. The electrons' responses are plain r²SCAN's. The spectrum is of independent electrons on a finer mesh, with the empty bands raised by HSE06's shift. Tauc's line is fitted where α is 100,000 to 400,000 per cm. The index is at 1550 nm, from that spectrum alone. The index leaves out the defects' absorption, below the Tauc gap or under 0.25 eV in r²SCAN. A nearly gapless cell's index can be a fifth from the others'.", "check_against_measurements": {"summary": "Against measurements on chalcogenide films and glasses, this method's mean error, and its root-mean-square error in a change, were: density 3% low and 4% (32 cases, and 1 with no value); Young's modulus 14% low and 20% (32 cases); index 7% high and 11% (18 cases); dielectric constant κ 4% high and 24% (8 cases, and 2 with no value); Tauc gap 22% low and 29% (27 cases). Over amorphous materials of all sorts, they were 1% high and 2% for 50 bond lengths, and 1% high and 13% for 53 coordination numbers. Between like materials the Tauc gap did no better than predicting no change. There were too few cases to judge dielectric constant κ. No formation energy or thermal conductivity was compared.", "properties": {"density": {"bar": "met", "least_change_taken_as_resolved": "10%"}, "Young's modulus": {"bar": "missed, with an error in a change of 20%, against a bar of 13% and 44% for predicting no change", "least_change_taken_as_resolved": "22%"}, "refractive index": {"bar": "missed, with an error in a change of 11%, against a bar of 3.5% and 22% for predicting no change", "least_change_taken_as_resolved": "13%"}, "mean bond length": {"bar": "missed, with an error in a change of 2.7% among films, against a bar of 2% and 22% for predicting no change", "least_change_taken_as_resolved": "4%"}, "mean coordination number": {"bar": "missed, with an error in a change of 13% (15% among films), against a bar of 10% and 69% for predicting no change", "least_change_taken_as_resolved": "17%"}}, "failed": {"Tauc gap, between like materials": "an error in a change of 29%, against a bar of 9% and 24% for predicting no change"}}, "atoms_in_the_cell": {"Se": 54, "Si": 46}, "density_g_per_cm3": 3.081, "youngs_modulus_gpa": 26.635, "mean_coordination": 2.92, "mean_bond_length_angstrom": 2.313, "formation_energy_ev_per_atom": -0.259, "bulk_modulus_gpa": 16.36, "shear_modulus_gpa": 10.839, "failures": [], "structure_from_the_learned_potential": {"cubic_cell_side_angstrom": 14.384, "positions_angstrom": {"Se": [[10.809, 8.356, 8.637], [2.676, 13.965, 5.865], [11.141, 13.66, 12.697], [12.551, 10.701, 5.479], [7.78, 0.328, 13.681], [1.296, 9.247, 6.903], [7.611, 4.824, 6.242], [4.982, 2.552, 11.759], [7.815, 8.5, 3.669], [13.198, 11.542, 1.789], [10.053, 12.464, 3.73], [4.72, 1.521, 1.058], [7.318, 0.434, 3.165], [9.03, 4.102, 12.065], [4.593, 2.933, 4.589], [10.166, 5.505, 3.633], [2.785, 9.904, 14.155], [13.298, 6.055, 1.956], [4.039, 11.294, 8.13], [6.886, 13.334, 9.716], [12.683, 7.194, 5.425], [5.74, 12.379, 5.051], [9.024, 9.751, 11.521], [0.473, 7.986, 12.9], [5.118, 10.344, 11.214], [2.574, 12.48, 2.516], [11.013, 4.764, 7.527], [13.847, 6.581, 9.038], [5.524, 12.216, 0.465], [8.457, 2.232, 8.921], [14.191, 0.245, 0.412], [1.119, 0.96, 11.715], [12.539, 3.446, 10.619], [13.814, 0.381, 3.95], [0.76, 9.279, 3.275], [7.412, 9.969, 8.027], [3.502, 6.45, 5.093], [13.183, 3.401, 5.382], [9.273, 11.257, 0.217], [9.998, 1.773, 5.734], [11.653, 6.579, 12.816], [7.971, 6.558, 9.267], [4.935, 5.392, 1.164], [1.991, 3.805, 2.755], [2.376, 4.025, 13.386], [4.079, 7.37, 8.527], [7.765, 3.661, 1.06], [11.299, 8.819, 2.197], [8.79, 6.801, 0.441], [11.113, 2.582, 0.151], [4.586, 9.377, 2.961], [4.119, 6.937, 11.995], [1.749, 3.57, 7.795], [3.134, 0.352, 9.342]], "Si": [[5.964, 11.274, 9.333], [9.47, 7.444, 2.554], [9.209, 3.432, 7.147], [9.628, 13.53, 0.063], [7.075, 10.551, 0.161], [7.012, 1.525, 1.061], [0.119, 4.028, 13.911], [7.309, 5.344, 11.172], [13.866, 5.944, 12.767], [1.919, 7.792, 0.287], [2.004, 4.126, 10.009], [3.324, 6.011, 14.054], [0.87, 7.238, 2.327], [14.178, 5.449, 5.333], [13.022, 2.465, 3.295], [6.892, 9.482, 12.374], [10.88, 5.164, 11.254], [14.249, 3.916, 1.859], [3.916, 10.934, 1.479], [8.744, 8.874, 9.48], [6.512, 8.92, 1.807], [3.965, 13.468, 4.056], [0.778, 5.59, 7.398], [4.987, 1.07, 3.279], [6.221, 2.379, 8.325], [10.613, 14.105, 2.156], [10.861, 2.072, 2.414], [2.372, 7.188, 6.96], [12.923, 13.763, 2.091], [14.07, 8.977, 5.261], [6.405, 7.143, 12.544], [2.904, 2.109, 10.784], [5.612, 4.011, 10.066], [9.12, 3.573, 2.902], [6.387, 2.867, 6.002], [10.333, 6.175, 9.177], [14.299, 5.069, 10.645], [8.101, 2.252, 4.549], [6.466, 6.987, 0.501], [5.307, 0.212, 8.595], [13.811, 2.354, 12.391], [3.846, 5.586, 9.969], [1.657, 5.756, 3.906], [4.56, 13.147, 6.874], [12.409, 0.959, 13.576], [11.67, 10.846, 3.341]]}}, "structure_relaxed_by_dft": {"cubic_cell_side_angstrom": 14.413, "positions_angstrom": {"Se": [[10.78, 8.314, 8.667], [2.709, 14.115, 5.813], [11.367, 13.62, 12.862], [12.478, 10.673, 5.574], [7.898, 0.332, 13.646], [1.14, 9.22, 7.043], [7.565, 4.76, 6.183], [5.187, 2.61, 11.556], [7.812, 8.608, 3.63], [13.221, 11.542, 1.907], [10.098, 12.567, 3.798], [4.825, 1.561, 0.881], [7.366, 0.452, 3.057], [8.652, 4.401, 12.084], [4.718, 2.996, 4.39], [10.141, 5.523, 3.67], [2.178, 10.103, 0.016], [13.241, 5.951, 2.008], [4.087, 11.242, 7.983], [6.864, 13.384, 9.641], [12.634, 7.125, 5.525], [5.761, 12.536, 4.961], [9.003, 9.779, 11.518], [0.481, 7.805, 12.883], [5.14, 10.395, 11.111], [2.534, 12.518, 2.562], [10.933, 4.756, 7.638], [13.77, 6.299, 9.096], [5.387, 12.232, 0.355], [8.372, 2.273, 8.944], [14.328, 0.222, 0.653], [1.784, 0.923, 12.396], [13.379, 2.709, 10.4], [13.783, 0.372, 4.109], [0.645, 9.219, 3.395], [7.566, 10.132, 7.984], [3.425, 6.53, 5.139], [13.144, 3.417, 5.39], [9.251, 11.33, 0.272], [9.991, 1.746, 5.747], [11.652, 6.655, 12.71], [7.814, 6.693, 9.171], [5.027, 5.54, 1.211], [2.003, 3.808, 2.783], [2.491, 4.208, 13.498], [3.921, 7.502, 8.661], [7.902, 3.706, 0.983], [11.305, 8.841, 2.258], [8.89, 6.827, 0.438], [11.272, 2.588, 0.089], [4.551, 9.353, 2.796], [4.035, 7.485, 12.396], [1.838, 3.554, 7.859], [3.142, 0.332, 9.379]], "Si": [[6.006, 11.305, 9.234], [9.458, 7.464, 2.561], [9.179, 3.44, 7.186], [9.713, 13.577, 0.07], [7.034, 10.657, 0.085], [7.117, 1.572, 0.97], [0.208, 3.975, 13.889], [6.961, 5.521, 11.034], [13.762, 5.807, 12.716], [1.759, 7.827, 0.377], [2.162, 4.172, 10.087], [3.366, 6.241, 14.211], [0.729, 7.199, 2.385], [14.193, 5.432, 5.386], [13.101, 2.448, 3.312], [6.879, 9.558, 12.365], [10.803, 4.93, 11.335], [14.314, 3.872, 1.82], [3.779, 10.964, 1.414], [8.735, 8.874, 9.464], [6.548, 8.996, 1.733], [3.969, 13.582, 3.987], [0.772, 5.511, 7.464], [5.04, 1.1, 3.115], [6.163, 2.299, 8.174], [10.669, 14.148, 2.171], [10.963, 2.091, 2.369], [2.306, 7.192, 7.073], [12.966, 13.757, 2.232], [13.992, 8.926, 5.383], [6.3, 7.292, 12.57], [3.048, 2.104, 10.864], [5.59, 4.089, 9.756], [9.184, 3.584, 2.864], [6.409, 2.764, 5.903], [10.183, 6.14, 9.375], [14.396, 4.779, 10.665], [8.159, 2.244, 4.493], [6.576, 7.068, 0.448], [5.27, 0.175, 8.519], [14.221, 2.131, 12.417], [3.957, 5.678, 10.133], [1.628, 5.76, 3.944], [4.534, 13.161, 6.817], [12.659, 0.928, 13.679], [11.658, 10.852, 3.427]]}}, "run_times": ["melt and quench on a learned NEP in LAMMPS, and an anneal on PET-MAD-S 1.6, 6 runs (100 atoms): 704 to 784 s each on 4 vCPUs (Intel Xeon).", "r²SCAN+rVV10 relaxation in VASP, 6 runs (100 atoms): 498 to 1,082 s each on 16 vCPUs (AMD EPYC, Intel Xeon).", "r²SCAN response to a field in VASP, 4 runs (100 atoms): 1,258 to 2,238 s each on 16 vCPUs (AMD EPYC, Intel Xeon).", "r²SCAN+rVV10 force constants in VASP, 4 runs (100 atoms): 417 to 714 s each on 16 vCPUs (AMD EPYC, Intel Xeon).", "r²SCAN+rVV10 elastic constants in VASP, 6 runs (100 atoms): 905 to 1,421 s each on 16 vCPUs (AMD EPYC, Intel Xeon).", "HSE06 levels in VASP, 4 runs (100 atoms): 92 to 186 s each on 16 vCPUs (AMD EPYC, Intel Xeon).", "r²SCAN optical spectrum in VASP, 4 runs (100 atoms): 433 to 584 s each on 16 vCPUs (AMD EPYC, Intel Xeon)."]}